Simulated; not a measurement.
{"formula": "Ti4NbIr", "space_group": "C2/m", "property": "orbital make-up of the electronic states", "method": {"name": "r²SCAN, with Löwdin's projections of the states", "program": "our DFT code", "known_error": "In our tests on 61 crystals, our DFT code and VASP agreed within 0.05 eV on a centre and 1 point on a share nine times in ten, but another choice of orbitals often changes a share by 10 to 60% of itself, and typically moves a centre by 0.1 eV, or by 0.3 for an early metal's d and 0.7 for a metal's p."}, "notes": ["Our DFT code projects the states on free atoms' orbitals, made orthogonal by Löwdin's method, and our own script averages over energy, so counts and shares are approximate.", "A shell's centre is the mean energy of the middle 80% of its filled states, over all its element's atoms, and its marks are the means around their 10% and 90% points. Its count includes its share of the bonds, so a formally empty shell has one too.", "Energies are from the Fermi level, and states are counted down to −12 eV, or −17 for Ti 3d and Nb 4d. A shell may have gaps between its marks, so its centre is a mean and needn't be a level. Weight in a distant band can pull a mark far out, and the centre too.", "Densities of states are of both spins, and are converged to about 5%, except beside narrow peaks and in dips. Those at the Fermi level are averaged over about 0.1 eV, so beside a steep edge they take in its tail.", "The rest of the states lies in shells that aren't named, such as most elements' outer s, or in no orbital, as between the atoms. Most metals' empty p shells aren't projected on, so their neighbours' counts and shares take in part of that weight.", "These states are calculated without spin–orbit coupling, which would split Ir 5d."], "caution": "The crystal's structure or ground state is in some doubt; see the notes after the results.", "structure": {"cell": {"a": 9.652, "b": 4.418, "c": 5.653, "beta": 125.71}, "sites": [["Ti", "4i", 0.3221, 0, 0.6743], ["Ti", "4i", 0.3404, 0, 0.187], ["Nb", "2a", 0, 0, 0], ["Ir", "2c", 0, 0, 0.5]], "relaxed_in": "r²SCAN", "starting_structure": "a calculated one from the Alexandria database"}, "values": {"filled_shells": {"Ti 3d": {"electrons_per_atom": 2.9, "centre_eV": -1.53, "lower_mark_eV": -3.8, "upper_mark_eV": -0.3}, "Nb 4d": {"electrons_per_atom": 4.5, "centre_eV": -1.83, "lower_mark_eV": -4.0, "upper_mark_eV": -0.5}, "Ir 5d": {"electrons_per_atom": 7.9, "centre_eV": -3.65, "lower_mark_eV": -4.3, "upper_mark_eV": -2.3}}, "states_at_the_fermi_level_per_eV_per_atom": 1.06, "mean_states_per_eV_per_atom_in_ranges_from_the_fermi_level": {"−1.5 to 0 eV": 1.1, "−0.3 to 0 eV": 0.96, "0 to 0.3 eV": 1.07, "0 to 1.5 eV": 1.1}, "shares_at_the_fermi_level_percent": {"Ti 3d": 69, "Nb 4d": 12, "Ir 5d": 3, "the rest": 16}, "states_at_the_fermi_level_per_eV_per_atom_of_its_element": {"Ti 3d": 1.1, "Nb 4d": 0.74, "Ir 5d": 0.19}}, "ground_state": {"method": "r²SCAN", "program": "our DFT code", "energy_above_hull_meV_per_atom": 22, "magnetic_order": "antiferromagnetic"}, "notes_on_the_results": {"notes": ["Within 1.5 eV of the Fermi level the density of states, per eV and atom and averaged over about 0.1 eV, is highest (1.63) at +1.30 eV. Within 1.5 eV of the Fermi level it is lowest (0.58) at +0.80 eV.", "The remaining notes are on the crystal's structure and ground state.", "Only some starts reach its moments, and DFT often gives such a metal moments that the real one lacks, so this one's may not be real."]}, "run_times": {"this_property": ["Our DFT code, r²SCAN single point with density of states (12 atoms, 280 k-points, 1,620-point k-mesh for the density of states, spin-polarised): 2.1 min on 16 vCPUs (AMD EPYC)."]}}